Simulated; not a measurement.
{"material": "amorphous Sr₀.₇Ta₀.₃O₁.₄₅ on GaN", "family": "amorphous insulators on GaN and silicon carbide", "design": {"channel": "GaN", "host": "Sr", "guest": "Ta", "share": 0.3, "nitrogen": 0}, "what": "one periodic stack of amorphous Sr₀.₇Ta₀.₃O₁.₄₅ and GaN(0001), with two interfaces", "formula": "Ga120Sr28Ta12H18N120O67", "method": "Quenched from the melt with the learned potential PET-MAD, and partly relaxed in r²SCAN with the channel's inner planes held. The barriers use this stack's line-up, HSE06 edges for the channel, and dielectric-dependent PBE0 edges for the vibrating glass. The channel is two mirrored halves, whose backs are capped with hydrogen and face each other across a gap.", "check_against_measurements": {"summary": "Barriers for holes were compared with 18 photoemission values from three groups, mostly of simple oxides on GaN. A change of insulator within one group's values was 0.63 eV off, against 1.03 eV for predicting no change, but among the metal oxides alone it was hardly better than predicting no change. Barriers for electrons failed the same check (1.6 eV off, no better than no change), and oxynitrides, the interface's own dipole and the other properties are unchecked.", "properties": {"barrier for holes": {"bar": "missed, with an error in a change of 0.63 eV, where 0.5 was allowed and predicting no change gives 1.03", "least_change_taken_as_resolved": "0.65 eV"}}, "failed": {"barrier for electrons": "an error in a change of 1.63 eV, against a bar of 0.50 and 1.60 for predicting no change"}}, "known_limit": "Against 12 measured cases on GaN and SiC, ten of this method's conduction edges were within about 0.8 eV, as often high as low. MgO's was about 3 eV too low, and that of an oxide of Al and Ti 1.5 eV too high. So a change in the barrier for electrons between insulators was no better than predicting none.", "caveats": ["By our own rule, a cell is partly crystallised if its cations' strongest Bragg peak is over half a perfect crystal's. Glassy ones have 0.15 to 0.4 of it, and some lie between.", "The hybrid's gaps of these glasses can miss those of real films by about 2 eV either way. Silica's is 9.9 eV against a measured 8.9 (Afanas'ev and Stesmans, 2000), and MgO's barriers on GaN are 2.3 eV for holes and 0.1 for electrons, against a measured 1.2 and 2.8 (Supardan and colleagues, 2019)."], "quench_ps": 13.8, "partly_crystallised": false, "strongest_bragg_peak_of_the_cations": 0.227, "barriers_ev": {"electrons": 1.266, "holes": 1.075}, "r2scan_gap_at_one_k_point_ev": 1.928, "largest_force_left_ev_angstrom": 0.045, "structure_from_learned_potential": {"lattice_angstrom": [[9.567, 5.524, 0.0], [-9.567, 5.524, 0.0], [0.0, 0.0, 49.283]], "sites_fractional": [["Ga", 0.9897, 0.4991, 0.5706], ["Ga", 0.1625, 0.8284, 0.5738], ["Ga", 0.0052, 0.0054, 0.5705], ["Ga", 0.1654, 0.3347, 0.5679], ["Ga", 0.3458, 0.6679, 0.5735], ["Ga", 0.3357, 0.168, 0.5704], ["Ga", 0.5102, 0.499, 0.5702], ["Ga", 0.6827, 0.8312, 0.5683], ["Ga", 0.5014, 0.0032, 0.5712], ["Ga", 0.6656, 0.3368, 0.5587], ["Ga", 0.8227, 0.6845, 0.5693], ["Ga", 0.8341, 0.17, 0.5691], ["N", 0.1694, 0.664, 0.5595], ["N", 0.3303, 0.9954, 0.5578], ["N", 0.1699, 0.1689, 0.5559], ["N", 0.3394, 0.5002, 0.5577], ["N", 0.5105, 0.8374, 0.5586], ["N", 0.4967, 0.3308, 0.5539], ["N", 0.658, 0.662, 0.5527], ["N", 0.8394, 0.0066, 0.5561], ["N", 0.6685, 0.1691, 0.5558], ["N", 0.8301, 0.5126, 0.5562], ["N", 0.0021, 0.8364, 0.5574], ["N", 0.9969, 0.337, 0.5558], ["Ga", 0.1684, 0.6673, 0.5187], ["Ga", 0.3321, 0.9989, 0.518], ["Ga", 0.1669, 0.1665, 0.5168], ["Ga", 0.3349, 0.5011, 0.5177], ["Ga", 0.501, 0.8329, 0.518], ["Ga", 0.4961, 0.3331, 0.515], ["Ga", 0.6655, 0.6656, 0.5149], ["Ga", 0.8347, 0.0006, 0.5167], ["Ga", 0.6666, 0.1635, 0.5156], ["Ga", 0.8364, 0.505, 0.5158], ["Ga", 0.0016, 0.8345, 0.5175], ["Ga", 0.9997, 0.3339, 0.5166], ["N", 0.0, 0.5, 0.5036], ["N", 0.1667, 0.8333, 0.5036], ["N", 0.0, 0.0, 0.5036], ["N", 0.1667, 0.3333, 0.5036], ["N", 0.3333, 0.6667, 0.5036], ["N", 0.3333, 0.1667, 0.5036], ["N", 0.5, 0.5, 0.5036], ["N", 0.6667, 0.8333, 0.5036], ["N", 0.5, 0.0, 0.5036], ["N", 0.6667, 0.3333, 0.5036], ["N", 0.8333, 0.6667, 0.5036], ["N", 0.8333, 0.1667, 0.5036], ["Ga", 0.0, 0.5, 0.4639], ["Ga", 0.1667, 0.8333, 0.4639], ["Ga", 0.0, 0.0, 0.4639], ["Ga", 0.1667, 0.3333, 0.4639], ["Ga", 0.3333, 0.6667, 0.4639], ["Ga", 0.3333, 0.1667, 0.4639], ["Ga", 0.5, 0.5, 0.4639], ["Ga", 0.6667, 0.8333, 0.4639], ["Ga", 0.5, 0.0, 0.4639], ["Ga", 0.6667, 0.3333, 0.4639], ["Ga", 0.8333, 0.6667, 0.4639], ["Ga", 0.8333, 0.1667, 0.4639], ["N", 0.1667, 0.6667, 0.4509], ["N", 0.3333, 1.0, 0.4509], ["N", 0.1667, 0.1667, 0.4509], ["N", 0.3333, 0.5, 0.4509], ["N", 0.5, 0.8333, 0.4509], ["N", 0.5, 0.3333, 0.4509], ["N", 0.6667, 0.6667, 0.4509], ["N", 0.8333, 1.0, 0.4509], ["N", 0.6667, 0.1667, 0.4509], ["N", 0.8333, 0.5, 0.4509], ["N", 0.0, 0.8333, 0.4509], ["N", 1.0, 0.3333, 0.4509], ["Ga", 0.1667, 0.6667, 0.4112], ["Ga", 0.3333, 1.0, 0.4112], ["Ga", 0.1667, 0.1667, 0.4112], ["Ga", 0.3333, 0.5, 0.4112], ["Ga", 0.5, 0.8333, 0.4112], ["Ga", 0.5, 0.3333, 0.4112], ["Ga", 0.6667, 0.6667, 0.4112], ["Ga", 0.8333, 1.0, 0.4112], ["Ga", 0.6667, 0.1667, 0.4112], ["Ga", 0.8333, 0.5, 0.4112], ["Ga", 0.0, 0.8333, 0.4112], ["Ga", 1.0, 0.3333, 0.4112], ["N", 0.0, 0.5, 0.3982], ["N", 0.1667, 0.8333, 0.3982], ["N", 0.0, 0.0, 0.3982], ["N", 0.1667, 0.3333, 0.3982], ["N", 0.3333, 0.6667, 0.3982], ["N", 0.3333, 0.1667, 0.3982], ["N", 0.5, 0.5, 0.3982], ["N", 0.6667, 0.8333, 0.3982], ["N", 0.5, 0.0, 0.3982], ["N", 0.6667, 0.3333, 0.3982], ["N", 0.8333, 0.6667, 0.3982], ["N", 0.8333, 0.1667, 0.3982], ["Ga", 0.0, 0.5, 0.3585], ["Ga", 0.1667, 0.8333, 0.3585], ["Ga", 0.0, 0.0, 0.3585], ["Ga", 0.1667, 0.3333, 0.3585], ["Ga", 0.3333, 0.6667, 0.3585], ["Ga", 0.3333, 0.1667, 0.3585], ["Ga", 0.5, 0.5, 0.3585], ["Ga", 0.6667, 0.8333, 0.3585], ["Ga", 0.5, 0.0, 0.3585], ["Ga", 0.6667, 0.3333, 0.3585], ["Ga", 0.8333, 0.6667, 0.3585], ["Ga", 0.8333, 0.1667, 0.3585], ["N", 0.1667, 0.6667, 0.3455], ["N", 0.3333, 1.0, 0.3455], ["N", 0.1667, 0.1667, 0.3455], ["N", 0.3333, 0.5, 0.3455], ["N", 0.5, 0.8333, 0.3455], ["N", 0.5, 0.3333, 0.3455], ["N", 0.6667, 0.6667, 0.3455], ["N", 0.8333, 1.0, 0.3455], ["N", 0.6667, 0.1667, 0.3455], ["N", 0.8333, 0.5, 0.3455], ["N", 0.0, 0.8333, 0.3455], ["N", 1.0, 0.3333, 0.3455], ["H", 0.3333, 1.0, 0.3248], ["H", 0.1667, 0.1667, 0.3248], ["H", 0.3333, 0.5, 0.3248], ["H", 0.5, 0.8333, 0.3248], ["H", 0.6667, 0.6667, 0.3248], ["H", 0.6667, 0.1667, 0.3248], ["H", 0.8333, 0.5, 0.3248], ["H", 0.0, 0.8333, 0.3248], ["H", 1.0, 0.3333, 0.3248], ["Ga", 0.9931, 0.4991, 0.001], ["Ga", 0.1688, 0.832, 0.0091], ["Ga", 0.0003, 0.0001, 0.9979], ["Ga", 0.1673, 0.3386, 0.0004], ["Ga", 0.3288, 0.6686, 0.0005], ["Ga", 0.3253, 0.1606, 0.9972], ["Ga", 0.4963, 0.498, 0.995], ["Ga", 0.6631, 0.8313, 0.0009], ["Ga", 0.5079, 0.004, 0.998], ["Ga", 0.6675, 0.337, 0.9981], ["Ga", 0.8301, 0.6683, 0.9976], ["Ga", 0.8313, 0.1657, 0.0101], ["N", 0.16, 0.6614, 0.0155], ["N", 0.3381, 0.0004, 0.013], ["N", 0.1625, 0.1672, 0.0123], ["N", 0.3362, 0.504, 0.0124], ["N", 0.4986, 0.8343, 0.0131], ["N", 0.4943, 0.3302, 0.0106], ["N", 0.6626, 0.6628, 0.0119], ["N", 0.8336, 0.9979, 0.0136], ["N", 0.6667, 0.1715, 0.0146], ["N", 0.83, 0.5049, 0.013], ["N", 1.0, 0.8344, 0.0127], ["N", 0.9985, 0.3349, 0.0146], ["Ga", 0.1662, 0.6641, 0.0545], ["Ga", 0.3369, 0.0033, 0.053], ["Ga", 0.1665, 0.1666, 0.0518], ["Ga", 0.3356, 0.501, 0.0519], ["Ga", 0.4997, 0.8338, 0.0524], ["Ga", 0.4991, 0.3338, 0.0508], ["Ga", 0.665, 0.6642, 0.0516], ["Ga", 0.8335, 0.9971, 0.0537], ["Ga", 0.6639, 0.1677, 0.0538], ["Ga", 0.8323, 0.5007, 0.0522], ["Ga", 0.9971, 0.8328, 0.0531], ["Ga", 0.0026, 0.3359, 0.0541], ["N", 0.0, 0.5, 0.0657], ["N", 0.1667, 0.8333, 0.0657], ["N", 0.0, 0.0, 0.0657], ["N", 0.1667, 0.3333, 0.0657], ["N", 0.3333, 0.6667, 0.0657], ["N", 0.3333, 0.1667, 0.0657], ["N", 0.5, 0.5, 0.0657], ["N", 0.6667, 0.8333, 0.0657], ["N", 0.5, 0.0, 0.0657], ["N", 0.6667, 0.3333, 0.0657], ["N", 0.8333, 0.6667, 0.0657], ["N", 0.8333, 0.1667, 0.0657], ["Ga", 0.0, 0.5, 0.1054], ["Ga", 0.1667, 0.8333, 0.1054], ["Ga", 0.0, 0.0, 0.1054], ["Ga", 0.1667, 0.3333, 0.1054], ["Ga", 0.3333, 0.6667, 0.1054], ["Ga", 0.3333, 0.1667, 0.1054], ["Ga", 0.5, 0.5, 0.1054], ["Ga", 0.6667, 0.8333, 0.1054], ["Ga", 0.5, 0.0, 0.1054], ["Ga", 0.6667, 0.3333, 0.1054], ["Ga", 0.8333, 0.6667, 0.1054], ["Ga", 0.8333, 0.1667, 0.1054], ["N", 0.1667, 0.6667, 0.1184], ["N", 0.3333, 1.0, 0.1184], ["N", 0.1667, 0.1667, 0.1184], ["N", 0.3333, 0.5, 0.1184], ["N", 0.5, 0.8333, 0.1184], ["N", 0.5, 0.3333, 0.1184], ["N", 0.6667, 0.6667, 0.1184], ["N", 0.8333, 1.0, 0.1184], ["N", 0.6667, 0.1667, 0.1184], ["N", 0.8333, 0.5, 0.1184], ["N", 0.0, 0.8333, 0.1184], ["N", 1.0, 0.3333, 0.1184], ["Ga", 0.1667, 0.6667, 0.1581], ["Ga", 0.3333, 1.0, 0.1581], ["Ga", 0.1667, 0.1667, 0.1581], ["Ga", 0.3333, 0.5, 0.1581], ["Ga", 0.5, 0.8333, 0.1581], ["Ga", 0.5, 0.3333, 0.1581], ["Ga", 0.6667, 0.6667, 0.1581], ["Ga", 0.8333, 1.0, 0.1581], ["Ga", 0.6667, 0.1667, 0.1581], ["Ga", 0.8333, 0.5, 0.1581], ["Ga", 0.0, 0.8333, 0.1581], ["Ga", 1.0, 0.3333, 0.1581], ["N", 0.0, 0.5, 0.1711], ["N", 0.1667, 0.8333, 0.1711], ["N", 0.0, 0.0, 0.1711], ["N", 0.1667, 0.3333, 0.1711], ["N", 0.3333, 0.6667, 0.1711], ["N", 0.3333, 0.1667, 0.1711], ["N", 0.5, 0.5, 0.1711], ["N", 0.6667, 0.8333, 0.1711], ["N", 0.5, 0.0, 0.1711], ["N", 0.6667, 0.3333, 0.1711], ["N", 0.8333, 0.6667, 0.1711], ["N", 0.8333, 0.1667, 0.1711], ["Ga", 0.0, 0.5, 0.2108], ["Ga", 0.1667, 0.8333, 0.2108], ["Ga", 0.0, 0.0, 0.2108], ["Ga", 0.1667, 0.3333, 0.2108], ["Ga", 0.3333, 0.6667, 0.2108], ["Ga", 0.3333, 0.1667, 0.2108], ["Ga", 0.5, 0.5, 0.2108], ["Ga", 0.6667, 0.8333, 0.2108], ["Ga", 0.5, 0.0, 0.2108], ["Ga", 0.6667, 0.3333, 0.2108], ["Ga", 0.8333, 0.6667, 0.2108], ["Ga", 0.8333, 0.1667, 0.2108], ["N", 0.1667, 0.6667, 0.2238], ["N", 0.3333, 1.0, 0.2238], ["N", 0.1667, 0.1667, 0.2238], ["N", 0.3333, 0.5, 0.2238], ["N", 0.5, 0.8333, 0.2238], ["N", 0.5, 0.3333, 0.2238], ["N", 0.6667, 0.6667, 0.2238], ["N", 0.8333, 1.0, 0.2238], ["N", 0.6667, 0.1667, 0.2238], ["N", 0.8333, 0.5, 0.2238], ["N", 0.0, 0.8333, 0.2238], ["N", 1.0, 0.3333, 0.2238], ["H", 0.3333, 1.0, 0.2445], ["H", 0.1667, 0.1667, 0.2445], ["H", 0.3333, 0.5, 0.2445], ["H", 0.5, 0.8333, 0.2445], ["H", 0.6667, 0.6667, 0.2445], ["H", 0.6667, 0.1667, 0.2445], ["H", 0.8333, 0.5, 0.2445], ["H", 0.0, 0.8333, 0.2445], ["H", 1.0, 0.3333, 0.2445], ["Ta", 0.9139, 0.5277, 0.6866], ["O", 0.9901, 0.4904, 0.9643], ["O", 0.1756, 0.1988, 0.7161], ["Sr", 0.9406, 0.8305, 0.6339], ["O", 0.6329, 0.7226, 0.9158], ["O", 0.6248, 0.6599, 0.795], ["O", 0.3506, 0.8264, 0.7448], ["O", 0.3293, 0.5692, 0.9238], ["O", 0.0986, 0.6012, 0.6764], ["O", 0.3957, 0.3641, 0.7829], ["Ta", 0.7887, 0.0658, 0.7518], ["Sr", 0.14, 0.5498, 0.6291], ["O", 0.9053, 0.7742, 0.9096], ["O", 0.7477, 0.001, 0.7166], ["Sr", 0.1147, 0.184, 0.9328], ["O", 0.9109, 0.5749, 0.8742], ["Sr", 0.6195, 0.1086, 0.6979], ["Sr", 0.707, 0.4022, 0.6227], ["O", 0.5208, 0.0252, 0.6074], ["O", 0.8339, 0.3352, 0.6902], ["O", 0.8923, 0.0307, 0.6539], ["O", 0.9291, 0.4718, 0.6058], ["Sr", 0.2459, 0.5967, 0.8784], ["O", 0.1536, 0.9551, 0.8917], ["Ta", 0.9843, 0.1684, 0.6264], ["Sr", 0.832, 0.9, 0.8084], ["O", 0.6957, 0.2175, 0.9057], ["O", 0.9897, 0.4252, 0.8027], ["O", 0.9215, 0.8031, 0.847], ["Sr", 0.8043, 0.2092, 0.9444], ["O", 0.2309, 0.011, 0.751], ["O", 0.6156, 0.4659, 0.9053], ["Sr", 0.9892, 0.8406, 0.7368], ["O", 0.1234, 0.6518, 0.9196], ["O", 0.3117, 0.7692, 0.8], ["Sr", 0.1398, 0.1894, 0.7658], ["O", 0.5609, 0.4378, 0.8366], ["O", 0.1781, 0.7857, 0.8613], ["Sr", 0.8791, 0.4124, 0.7576], ["O", 0.0727, 0.3131, 0.653], ["Sr", 0.4949, 0.2101, 0.9338], ["O", 0.8465, 0.0062, 0.92], ["Ta", 0.9793, 0.2907, 0.827], ["O", 0.5592, 0.0333, 0.9632], ["Ta", 0.147, 0.5178, 0.9406], ["Ta", 0.4689, 0.4985, 0.9175], ["Sr", 0.0731, 0.6586, 0.819], ["O", 0.1272, 0.3798, 0.851], ["O", 0.9597, 0.2425, 0.7492], ["Ta", 0.5685, 0.4729, 0.7994], ["O", 0.3713, 0.2023, 0.606], ["O", 0.3071, 0.1949, 0.6632], ["Sr", 0.4923, 0.2095, 0.7578], ["O", 0.4903, 0.4918, 0.9573], ["O", 0.0103, 0.1583, 0.8105], ["Sr", 0.3523, 0.3766, 0.6286], ["O", 0.7847, 0.7966, 0.597], ["O", 0.6941, 0.3433, 0.9623], ["O", 0.8302, 0.1524, 0.6072], ["O", 0.144, 0.9269, 0.6926], ["Sr", 0.9763, 0.2005, 0.6943], ["Sr", 0.7257, 0.0378, 0.8812], ["Sr", 0.5791, 0.8831, 0.6309], ["O", 0.663, 0.9531, 0.7811], ["Ta", 0.334, 0.9579, 0.8809], ["O", 0.8033, 0.2133, 0.8436], ["O", 0.3671, 0.966, 0.9178], ["O", 0.04, 0.0499, 0.608], ["O", 0.2862, 0.6901, 0.9661], ["Sr", 0.2784, 0.807, 0.6976], ["O", 0.3739, 0.6687, 0.6105], ["Sr", 0.5385, 0.9712, 0.8231], ["O", 0.2803, 0.1087, 0.9623], ["Sr", 0.3337, 0.0118, 0.6325], ["O", 0.6828, 0.8855, 0.8437], ["O", 0.0402, 0.3644, 0.918], ["Sr", 0.6885, 0.3428, 0.8678], ["O", 0.1427, 0.3328, 0.6047], ["Ta", 0.266, 0.1206, 0.6974], ["O", 0.1521, 0.3636, 0.9647], ["O", 0.1345, 0.8176, 0.6109], ["Sr", 0.4665, 0.7271, 0.7722], ["Sr", 0.3262, 0.3014, 0.8615], ["O", 0.9173, 0.5971, 0.7213], ["O", 0.9764, 0.9748, 0.9612], ["Sr", 0.6574, 0.6804, 0.8642], ["Ta", 0.0012, 0.7704, 0.8766], ["O", 0.8405, 0.6988, 0.9607], ["O", 0.4406, 0.1612, 0.7105], ["O", 0.4279, 0.5316, 0.8792], ["O", 0.8246, 0.5755, 0.6601], ["Ta", 0.2724, 0.8851, 0.7726], ["O", 0.6858, 0.4244, 0.7816], ["O", 0.5751, 0.4967, 0.6046], ["O", 0.402, 0.0406, 0.793], ["O", 0.4605, 0.9295, 0.6676], ["Sr", 0.1422, 0.8736, 0.9413], ["Sr", 0.8381, 0.5247, 0.9285], ["O", 0.6774, 0.8391, 0.9641], ["O", 0.4475, 0.8776, 0.8737], ["O", 0.4301, 0.1334, 0.8649], ["O", 0.9063, 0.9781, 0.7603], ["Ta", 0.8004, 0.8343, 0.9373], ["Sr", 0.4769, 0.8277, 0.9352], ["O", 0.6899, 0.1748, 0.7484], ["O", 0.3372, 0.3064, 0.9117], ["O", 0.0741, 0.7683, 0.7782]]}, "structure_after_r2scan": {"lattice_angstrom": [[9.567, 5.524, 0.0], [-9.567, 5.524, 0.0], [0.0, 0.0, 49.283]], "sites_fractional": [["Ga", 0.9891, 0.4977, 0.5704], ["Ga", 0.162, 0.8265, 0.5731], ["Ga", 0.0057, 0.0036, 0.5699], ["Ga", 0.1657, 0.3332, 0.5676], ["Ga", 0.3447, 0.6669, 0.5729], ["Ga", 0.3356, 0.1646, 0.5703], ["Ga", 0.5089, 0.4965, 0.5707], ["Ga", 0.6822, 0.8283, 0.5681], ["Ga", 0.5024, 0.0013, 0.5712], ["Ga", 0.6654, 0.3358, 0.5591], ["Ga", 0.823, 0.6815, 0.5688], ["Ga", 0.8351, 0.1688, 0.569], ["N", 0.1685, 0.6621, 0.559], ["N", 0.3312, 0.9932, 0.5576], ["N", 0.1705, 0.1675, 0.5559], ["N", 0.3392, 0.4989, 0.5577], ["N", 0.5109, 0.8358, 0.5583], ["N", 0.496, 0.3288, 0.5541], ["N", 0.6571, 0.6588, 0.5528], ["N", 0.8392, 0.0045, 0.5562], ["N", 0.6693, 0.1685, 0.5559], ["N", 0.83, 0.511, 0.5561], ["N", 0.0014, 0.8348, 0.557], ["N", 0.9973, 0.3357, 0.5558], ["Ga", 0.1682, 0.6669, 0.5185], ["Ga", 0.3323, 0.9985, 0.518], ["Ga", 0.1672, 0.1665, 0.5168], ["Ga", 0.3351, 0.501, 0.5178], ["Ga", 0.5011, 0.8328, 0.518], ["Ga", 0.4961, 0.3331, 0.5153], ["Ga", 0.6651, 0.6651, 0.515], ["Ga", 0.8347, 0.0004, 0.5167], ["Ga", 0.6666, 0.1635, 0.5158], ["Ga", 0.8363, 0.5048, 0.5159], ["Ga", 0.0015, 0.8343, 0.5173], ["Ga", 0.9999, 0.3339, 0.5167], ["N", 0.0, 0.5, 0.5036], ["N", 0.1667, 0.8333, 0.5036], ["N", 0.0, 0.0, 0.5036], ["N", 0.1667, 0.3333, 0.5036], ["N", 0.3333, 0.6667, 0.5036], ["N", 0.3333, 0.1667, 0.5036], ["N", 0.5, 0.5, 0.5036], ["N", 0.6667, 0.8333, 0.5036], ["N", 0.5, 0.0, 0.5036], ["N", 0.6667, 0.3333, 0.5036], ["N", 0.8333, 0.6667, 0.5036], ["N", 0.8333, 0.1667, 0.5036], ["Ga", 0.0, 0.5, 0.4639], ["Ga", 0.1667, 0.8333, 0.4639], ["Ga", 0.0, 0.0, 0.4639], ["Ga", 0.1667, 0.3333, 0.4639], ["Ga", 0.3333, 0.6667, 0.4639], ["Ga", 0.3333, 0.1667, 0.4639], ["Ga", 0.5, 0.5, 0.4639], ["Ga", 0.6667, 0.8333, 0.4639], ["Ga", 0.5, 0.0, 0.4639], ["Ga", 0.6667, 0.3333, 0.4639], ["Ga", 0.8333, 0.6667, 0.4639], ["Ga", 0.8333, 0.1667, 0.4639], ["N", 0.1667, 0.6667, 0.4509], ["N", 0.3333, 1.0, 0.4509], ["N", 0.1667, 0.1667, 0.4509], ["N", 0.3333, 0.5, 0.4509], ["N", 0.5, 0.8333, 0.4509], ["N", 0.5, 0.3333, 0.4509], ["N", 0.6667, 0.6667, 0.4509], ["N", 0.8333, 1.0, 0.4509], ["N", 0.6667, 0.1667, 0.4509], ["N", 0.8333, 0.5, 0.4509], ["N", 0.0, 0.8333, 0.4509], ["N", 1.0, 0.3333, 0.4509], ["Ga", 0.1667, 0.6667, 0.4112], ["Ga", 0.3333, 1.0, 0.4112], ["Ga", 0.1667, 0.1667, 0.4112], ["Ga", 0.3333, 0.5, 0.4112], ["Ga", 0.5, 0.8333, 0.4112], ["Ga", 0.5, 0.3333, 0.4112], ["Ga", 0.6667, 0.6667, 0.4112], ["Ga", 0.8333, 1.0, 0.4112], ["Ga", 0.6667, 0.1667, 0.4112], ["Ga", 0.8333, 0.5, 0.4112], ["Ga", 0.0, 0.8333, 0.4112], ["Ga", 1.0, 0.3333, 0.4112], ["N", 0.0, 0.5, 0.3982], ["N", 0.1667, 0.8333, 0.3982], ["N", 0.0, 0.0, 0.3982], ["N", 0.1667, 0.3333, 0.3982], ["N", 0.3333, 0.6667, 0.3982], ["N", 0.3333, 0.1667, 0.3982], ["N", 0.5, 0.5, 0.3982], ["N", 0.6667, 0.8333, 0.3982], ["N", 0.5, 0.0, 0.3982], ["N", 0.6667, 0.3333, 0.3982], ["N", 0.8333, 0.6667, 0.3982], ["N", 0.8333, 0.1667, 0.3982], ["Ga", 0.0, 0.5, 0.3585], ["Ga", 0.1667, 0.8333, 0.3585], ["Ga", 0.0, 0.0, 0.3585], ["Ga", 0.1667, 0.3333, 0.3585], ["Ga", 0.3333, 0.6667, 0.3585], ["Ga", 0.3333, 0.1667, 0.3585], ["Ga", 0.5, 0.5, 0.3585], ["Ga", 0.6667, 0.8333, 0.3585], ["Ga", 0.5, 0.0, 0.3585], ["Ga", 0.6667, 0.3333, 0.3585], ["Ga", 0.8333, 0.6667, 0.3585], ["Ga", 0.8333, 0.1667, 0.3585], ["N", 0.1667, 0.6667, 0.3455], ["N", 0.3333, 1.0, 0.3455], ["N", 0.1667, 0.1667, 0.3455], ["N", 0.3333, 0.5, 0.3455], ["N", 0.5, 0.8333, 0.3455], ["N", 0.5, 0.3333, 0.3455], ["N", 0.6667, 0.6667, 0.3455], ["N", 0.8333, 1.0, 0.3455], ["N", 0.6667, 0.1667, 0.3455], ["N", 0.8333, 0.5, 0.3455], ["N", 0.0, 0.8333, 0.3455], ["N", 1.0, 0.3333, 0.3455], ["H", 0.3333, 1.0, 0.3248], ["H", 0.1667, 0.1667, 0.3248], ["H", 0.3333, 0.5, 0.3248], ["H", 0.5, 0.8333, 0.3248], ["H", 0.6667, 0.6667, 0.3248], ["H", 0.6667, 0.1667, 0.3248], ["H", 0.8333, 0.5, 0.3248], ["H", 0.0, 0.8333, 0.3248], ["H", 1.0, 0.3333, 0.3248], ["Ga", 0.9935, 0.4987, 0.0009], ["Ga", 0.1695, 0.832, 0.009], ["Ga", 0.0011, 0.9994, 0.9979], ["Ga", 0.1677, 0.3383, 0.0002], ["Ga", 0.3291, 0.6681, 0.0004], ["Ga", 0.3264, 0.1605, 0.9968], ["Ga", 0.4973, 0.4976, 0.9951], ["Ga", 0.6642, 0.8309, 0.0007], ["Ga", 0.5085, 0.0038, 0.9979], ["Ga", 0.668, 0.3364, 0.9977], ["Ga", 0.831, 0.6682, 0.9976], ["Ga", 0.8322, 0.1658, 0.0098], ["N", 0.1605, 0.6611, 0.0153], ["N", 0.3386, 0.0004, 0.0129], ["N", 0.1635, 0.1671, 0.0121], ["N", 0.3369, 0.5037, 0.0123], ["N", 0.4995, 0.8338, 0.013], ["N", 0.4953, 0.3301, 0.0105], ["N", 0.6635, 0.6627, 0.0119], ["N", 0.8345, 0.9979, 0.0134], ["N", 0.6674, 0.1712, 0.0144], ["N", 0.8306, 0.5044, 0.0128], ["N", 0.0004, 0.8339, 0.0128], ["N", 0.9994, 0.3351, 0.0145], ["Ga", 0.1662, 0.664, 0.0543], ["Ga", 0.3371, 0.0035, 0.0529], ["Ga", 0.1667, 0.1667, 0.0517], ["Ga", 0.3357, 0.5009, 0.0518], ["Ga", 0.4998, 0.8337, 0.0522], ["Ga", 0.4992, 0.3337, 0.0507], ["Ga", 0.6651, 0.6641, 0.0516], ["Ga", 0.8336, 0.9971, 0.0535], ["Ga", 0.664, 0.1678, 0.0536], ["Ga", 0.8321, 0.5006, 0.052], ["Ga", 0.9971, 0.8327, 0.053], ["Ga", 0.0026, 0.3359, 0.0539], ["N", 0.0, 0.5, 0.0657], ["N", 0.1667, 0.8333, 0.0657], ["N", 0.0, 0.0, 0.0657], ["N", 0.1667, 0.3333, 0.0657], ["N", 0.3333, 0.6667, 0.0657], ["N", 0.3333, 0.1667, 0.0657], ["N", 0.5, 0.5, 0.0657], ["N", 0.6667, 0.8333, 0.0657], ["N", 0.5, 0.0, 0.0657], ["N", 0.6667, 0.3333, 0.0657], ["N", 0.8333, 0.6667, 0.0657], ["N", 0.8333, 0.1667, 0.0657], ["Ga", 0.0, 0.5, 0.1054], ["Ga", 0.1667, 0.8333, 0.1054], ["Ga", 0.0, 0.0, 0.1054], ["Ga", 0.1667, 0.3333, 0.1054], ["Ga", 0.3333, 0.6667, 0.1054], ["Ga", 0.3333, 0.1667, 0.1054], ["Ga", 0.5, 0.5, 0.1054], ["Ga", 0.6667, 0.8333, 0.1054], ["Ga", 0.5, 0.0, 0.1054], ["Ga", 0.6667, 0.3333, 0.1054], ["Ga", 0.8333, 0.6667, 0.1054], ["Ga", 0.8333, 0.1667, 0.1054], ["N", 0.1667, 0.6667, 0.1184], ["N", 0.3333, 1.0, 0.1184], ["N", 0.1667, 0.1667, 0.1184], ["N", 0.3333, 0.5, 0.1184], ["N", 0.5, 0.8333, 0.1184], ["N", 0.5, 0.3333, 0.1184], ["N", 0.6667, 0.6667, 0.1184], ["N", 0.8333, 1.0, 0.1184], ["N", 0.6667, 0.1667, 0.1184], ["N", 0.8333, 0.5, 0.1184], ["N", 0.0, 0.8333, 0.1184], ["N", 1.0, 0.3333, 0.1184], ["Ga", 0.1667, 0.6667, 0.1581], ["Ga", 0.3333, 1.0, 0.1581], ["Ga", 0.1667, 0.1667, 0.1581], ["Ga", 0.3333, 0.5, 0.1581], ["Ga", 0.5, 0.8333, 0.1581], ["Ga", 0.5, 0.3333, 0.1581], ["Ga", 0.6667, 0.6667, 0.1581], ["Ga", 0.8333, 1.0, 0.1581], ["Ga", 0.6667, 0.1667, 0.1581], ["Ga", 0.8333, 0.5, 0.1581], ["Ga", 0.0, 0.8333, 0.1581], ["Ga", 1.0, 0.3333, 0.1581], ["N", 0.0, 0.5, 0.1711], ["N", 0.1667, 0.8333, 0.1711], ["N", 0.0, 0.0, 0.1711], ["N", 0.1667, 0.3333, 0.1711], ["N", 0.3333, 0.6667, 0.1711], ["N", 0.3333, 0.1667, 0.1711], ["N", 0.5, 0.5, 0.1711], ["N", 0.6667, 0.8333, 0.1711], ["N", 0.5, 0.0, 0.1711], ["N", 0.6667, 0.3333, 0.1711], ["N", 0.8333, 0.6667, 0.1711], ["N", 0.8333, 0.1667, 0.1711], ["Ga", 0.0, 0.5, 0.2108], ["Ga", 0.1667, 0.8333, 0.2108], ["Ga", 0.0, 0.0, 0.2108], ["Ga", 0.1667, 0.3333, 0.2108], ["Ga", 0.3333, 0.6667, 0.2108], ["Ga", 0.3333, 0.1667, 0.2108], ["Ga", 0.5, 0.5, 0.2108], ["Ga", 0.6667, 0.8333, 0.2108], ["Ga", 0.5, 0.0, 0.2108], ["Ga", 0.6667, 0.3333, 0.2108], ["Ga", 0.8333, 0.6667, 0.2108], ["Ga", 0.8333, 0.1667, 0.2108], ["N", 0.1667, 0.6667, 0.2238], ["N", 0.3333, 1.0, 0.2238], ["N", 0.1667, 0.1667, 0.2238], ["N", 0.3333, 0.5, 0.2238], ["N", 0.5, 0.8333, 0.2238], ["N", 0.5, 0.3333, 0.2238], ["N", 0.6667, 0.6667, 0.2238], ["N", 0.8333, 1.0, 0.2238], ["N", 0.6667, 0.1667, 0.2238], ["N", 0.8333, 0.5, 0.2238], ["N", 0.0, 0.8333, 0.2238], ["N", 1.0, 0.3333, 0.2238], ["H", 0.3333, 1.0, 0.2445], ["H", 0.1667, 0.1667, 0.2445], ["H", 0.3333, 0.5, 0.2445], ["H", 0.5, 0.8333, 0.2445], ["H", 0.6667, 0.6667, 0.2445], ["H", 0.6667, 0.1667, 0.2445], ["H", 0.8333, 0.5, 0.2445], ["H", 0.0, 0.8333, 0.2445], ["H", 1.0, 0.3333, 0.2445], ["Ta", 0.9104, 0.5083, 0.6859], ["O", 0.9902, 0.4889, 0.9641], ["O", 0.1835, 0.1884, 0.7162], ["Sr", 0.9375, 0.8201, 0.6334], ["O", 0.6344, 0.7192, 0.9164], ["O", 0.6351, 0.6484, 0.7916], ["O", 0.3581, 0.8134, 0.7432], ["O", 0.3307, 0.5662, 0.9239], ["O", 0.0948, 0.5807, 0.6756], ["O", 0.4056, 0.351, 0.7828], ["Ta", 0.7967, 0.0533, 0.7518], ["Sr", 0.139, 0.5342, 0.6287], ["O", 0.9034, 0.7695, 0.9086], ["O", 0.7523, 0.9861, 0.7168], ["Sr", 0.1173, 0.1824, 0.9327], ["O", 0.913, 0.5653, 0.8743], ["Sr", 0.6206, 0.0918, 0.6985], ["Sr", 0.7026, 0.3874, 0.6233], ["O", 0.5249, 0.0202, 0.6074], ["O", 0.8305, 0.3152, 0.6869], ["O", 0.8857, 0.0187, 0.653], ["O", 0.9283, 0.4696, 0.6056], ["Sr", 0.2443, 0.5855, 0.8789], ["O", 0.1575, 0.9457, 0.8917], ["Ta", 0.9849, 0.159, 0.6263], ["Sr", 0.8378, 0.8861, 0.8082], ["O", 0.6943, 0.2054, 0.9055], ["O", 0.9956, 0.4152, 0.803], ["O", 0.9332, 0.7927, 0.8459], ["Sr", 0.8039, 0.2036, 0.9443], ["O", 0.2401, 0.9963, 0.749], ["O", 0.6166, 0.4618, 0.9049], ["Sr", 0.9929, 0.8233, 0.737], ["O", 0.1241, 0.6503, 0.9193], ["O", 0.3154, 0.7497, 0.7978], ["Sr", 0.1461, 0.1771, 0.7659], ["O", 0.5714, 0.4376, 0.8367], ["O", 0.1838, 0.7781, 0.861], ["Sr", 0.8872, 0.3996, 0.7581], ["O", 0.0848, 0.2985, 0.6533], ["Sr", 0.4961, 0.2044, 0.9331], ["O", 0.8503, 0.0032, 0.9196], ["Ta", 0.9845, 0.2806, 0.8272], ["O", 0.5591, 0.031, 0.9631], ["Ta", 0.148, 0.5163, 0.9407], ["Ta", 0.4708, 0.4956, 0.9177], ["Sr", 0.078, 0.6499, 0.8188], ["O", 0.1349, 0.3696, 0.8507], ["O", 0.9681, 0.2309, 0.7482], ["Ta", 0.5779, 0.4638, 0.7991], ["O", 0.3687, 0.1886, 0.6061], ["O", 0.3092, 0.1744, 0.6647], ["Sr", 0.502, 0.1973, 0.7588], ["O", 0.4923, 0.4899, 0.9576], ["O", 0.0096, 0.1475, 0.8096], ["Sr", 0.3461, 0.3549, 0.6302], ["O", 0.782, 0.79, 0.5969], ["O", 0.6939, 0.3391, 0.9619], ["O", 0.836, 0.154, 0.6071], ["O", 0.1506, 0.9111, 0.6933], ["Sr", 0.9811, 0.1842, 0.6943], ["Sr", 0.726, 0.0257, 0.8807], ["Sr", 0.5787, 0.8725, 0.6309], ["O", 0.6689, 0.9376, 0.7804], ["Ta", 0.3389, 0.9531, 0.8806], ["O", 0.8088, 0.2042, 0.8438], ["O", 0.3719, 0.9586, 0.9174], ["O", 0.0393, 0.0425, 0.6075], ["O", 0.2865, 0.6883, 0.9658], ["Sr", 0.2777, 0.7841, 0.6969], ["O", 0.3709, 0.6684, 0.6098], ["Sr", 0.5391, 0.9462, 0.8226], ["O", 0.2836, 0.1084, 0.9619], ["Sr", 0.3334, 0.9977, 0.6329], ["O", 0.6907, 0.8715, 0.8437], ["O", 0.0446, 0.3657, 0.9172], ["Sr", 0.6933, 0.3331, 0.8676], ["O", 0.1432, 0.3259, 0.6044], ["Ta", 0.2735, 0.1047, 0.6993], ["O", 0.1515, 0.3612, 0.9645], ["O", 0.1323, 0.814, 0.6099], ["Sr", 0.4746, 0.7135, 0.77], ["Sr", 0.3346, 0.3011, 0.8616], ["O", 0.9156, 0.5753, 0.7209], ["O", 0.9793, 0.9727, 0.9611], ["Sr", 0.6697, 0.671, 0.8663], ["Ta", 0.0068, 0.7611, 0.8766], ["O", 0.8423, 0.697, 0.9605], ["O", 0.4548, 0.1612, 0.7111], ["O", 0.4334, 0.5306, 0.8795], ["O", 0.8217, 0.5614, 0.6604], ["Ta", 0.2791, 0.8692, 0.7715], ["O", 0.6952, 0.4121, 0.7826], ["O", 0.5686, 0.4856, 0.605], ["O", 0.4055, 0.0219, 0.7926], ["O", 0.46, 0.9158, 0.6676], ["Sr", 0.1486, 0.8718, 0.9411], ["Sr", 0.8377, 0.5225, 0.9288], ["O", 0.6805, 0.8394, 0.9639], ["O", 0.4531, 0.8752, 0.8719], ["O", 0.4306, 0.1307, 0.8654], ["O", 0.9159, 0.9668, 0.7598], ["Ta", 0.8041, 0.8323, 0.9374], ["Sr", 0.4806, 0.8242, 0.9356], ["O", 0.6989, 0.1629, 0.7485], ["O", 0.3388, 0.3044, 0.9116], ["O", 0.0808, 0.7551, 0.7772]]}, "definitions": "The barrier for holes is the channel's valence edge less the insulator's, and that for electrons is the insulator's conduction edge less the channel's. By our own rule, the glass's valence edge passes over one filled level for every 20 anions, which in oxides usually puts it 0.2 to 0.7 eV under the highest, and with nitrogen can put it further. Its conduction edge passes over up to as many empty levels that are spread over fewer than ten atoms.", "run_times": ["r²SCAN and HSE06 on the channel's crystal (4 atoms): 11 s on 16 vCPUs (Intel Xeon).", "melt, quench and vibrations of the glass with PET-MAD, 6 runs (98 atoms): 1,728 to 2,597 s each on 4 vCPUs (AMD EPYC).", "r²SCAN relaxation of the glass in the DFT code, 6 runs (98 atoms): 330 to 1,029 s each on 16 vCPUs (AMD EPYC, Intel Xeon).", "levels of the glass in the DFT code, once with HSE06 and twice with dielectric-dependent PBE0, 6 runs (98 atoms): 235 to 674 s each on 16 vCPUs (AMD EPYC, Intel Xeon).", "melt and quench of the insulator on the channel with PET-MAD, 10 runs (275 atoms): 789 to 1,311 s each on 16 vCPUs (AMD EPYC, Intel Xeon).", "r²SCAN relaxation of the stack in the DFT code, 10 runs (365 atoms): 543 to 1,042 s each on 16 vCPUs (AMD EPYC, Intel Xeon)."]}